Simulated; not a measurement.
{"material": "amorphous Zn₃₃Ga₂₈Sn₂₁In₁₈ oxide", "family": "amorphous oxide semiconductors", "design": {"base": "Zn", "second": "Sn", "second_percent": 21, "third": "In", "third_percent": 18, "fourth": "Ga", "fourth_percent": 28}, "nominal_atomic_percent": {"Ga": 11.48, "In": 7.38, "O": 59.02, "Sn": 8.61, "Zn": 13.52}, "method": "One cell of this glass, which learned potentials quenched from the melt and DFT then relaxed. One cell's values scatter about the glass's. Springs kept the hot anions from pairing. So fast a quench leaves more disorder than a real glass has, and the composition may really crystallise or unmix. VASP then calculated the cells in r²SCAN+rVV10 at one k-point, without spin. A cell counts as relaxed if no force is over 0.15 eV/Å. A learned potential proposes how the ions follow a strain or a field, and directions in which it slides are pinned. That can leave one cell's modulus a fifth too high. The moduli are Voigt's averages, an upper bound. Neighbours are counted within 1.32 times the cation's usual distance to its three nearest anions, and their means are over the cations. The mean bond length averages each kind of bond's median. The formation energy is from the elements' crystals and molecules, whose runs had their own cutoff and k-meshes, with no correction. The electrons' responses are plain r²SCAN's. ε∞ is from our DFT code, by perturbation theory on a 3×3×3 mesh, with the cells as VASP had relaxed them. The ions' part of κ is VASP's, with Born charges from a finite field at one k-point. The spectrum is VASP's, of independent electrons on a 3×3×3 mesh, with the empty bands raised by HSE06's shift. Tauc's line is fitted where α is 30,000 to 200,000 per cm, and no gap is given where it ends well below the cells' lowest transitions. The index is at 633 nm, from our DFT code's ε∞, with that spectrum's dispersion.", "check_against_measurements": {"summary": "Against measurements on dense films and bulk glasses of oxides and oxynitrides, this method's mean error, and its root-mean-square error in a change, were: density 1% low and 5% (45 cases); Young's modulus 18% low and 21% (29 cases); index 1% high and 3% (34 cases); dielectric constant κ 3% low and 37% (76 cases); Tauc gap 13% low and 23% (31 cases, and 1 with no value). Over amorphous materials of all sorts, they were 1% high and 2% for 50 bond lengths, and 1% high and 13% for 53 coordination numbers. No formation energy or thermal conductivity was compared. Those cases had ε∞ from VASP's finite field at one k-point, so the index and κ with our DFT code's ε∞ haven't been compared with measurements.", "properties": {"density": {"bar": "met", "least_change_taken_as_resolved": "12%"}, "Young's modulus": {"bar": "missed, with an error in a change of 21% (23% among films), against a bar of 11% and 64% for predicting no change", "least_change_taken_as_resolved": "26%"}, "refractive index": {"bar": "missed, with an error in a change of 4.1% among films, against a bar of 3.5% and 19% for predicting no change", "least_change_taken_as_resolved": "7%"}, "dielectric constant κ": {"bar": "missed, with an error in a change of 37% (45% among films), against a bar of 15% and 90% for predicting no change", "least_change_taken_as_resolved": "57%"}, "mean bond length": {"bar": "missed, with an error in a change of 2.7% among films, against a bar of 2% and 22% for predicting no change", "least_change_taken_as_resolved": "4%"}, "mean coordination number": {"bar": "missed, with an error in a change of 13% (15% among films), against a bar of 10% and 69% for predicting no change", "least_change_taken_as_resolved": "17%"}}}, "atoms_in_the_cell": {"Ga": 12, "In": 8, "O": 60, "Sn": 8, "Zn": 14}, "density_g_per_cm3": 6.04, "youngs_modulus_gpa": 98.922, "mean_coordination": 4.881, "mean_bond_length_angstrom": 2.026, "formation_energy_ev_per_atom": -1.774, "static_dielectric_constant": 13.316, "refractive_index": 2.086, "bulk_modulus_gpa": 104.187, "shear_modulus_gpa": 36.863, "electronic_dielectric_constant": 4.146, "hse06_gap_between_levels_at_gamma_ev": 2.568, "failures": [], "structure_from_the_learned_potential": {"cubic_cell_side_angstrom": 10.814, "positions_angstrom": {"Ga": [[0.321, 8.855, 5.186], [5.563, 2.486, 5.257], [10.495, 0.065, 2.759], [0.047, 10.035, 10.255], [7.094, 0.988, 7.612], [5.587, 9.256, 8.611], [7.536, 3.642, 0.459], [3.187, 9.446, 10.504], [2.438, 1.518, 9.51], [10.448, 2.03, 0.009], [1.515, 4.328, 1.083], [8.774, 0.553, 5.094]], "In": [[1.958, 6.102, 3.617], [2.934, 9.664, 2.946], [7.103, 2.006, 2.85], [3.66, 6.416, 9.6], [0.935, 4.627, 8.601], [6.487, 5.878, 8.444], [2.738, 0.196, 6.358], [8.779, 8.626, 7.195]], "O": [[0.736, 1.264, 6.412], [5.997, 2.851, 0.991], [3.283, 0.584, 1.878], [5.095, 2.242, 3.508], [8.256, 3.821, 2.184], [9.936, 3.769, 7.73], [3.448, 7.532, 3.693], [5.956, 8.749, 2.538], [8.449, 7.187, 1.362], [10.441, 7.435, 6.505], [4.004, 9.996, 4.692], [4.829, 10.152, 10.07], [6.982, 8.265, 5.74], [1.027, 5.973, 1.826], [3.353, 8.487, 1.273], [4.622, 9.371, 7.021], [7.137, 0.521, 1.278], [10.641, 0.444, 0.993], [7.371, 5.236, 6.644], [4.738, 6.472, 6.031], [8.76, 2.653, 10.355], [10.369, 5.939, 9.843], [1.142, 2.426, 3.511], [3.422, 1.118, 8.04], [7.209, 9.972, 7.936], [3.037, 3.846, 2.027], [1.012, 10.027, 3.736], [9.662, 9.88, 5.73], [10.767, 8.424, 0.569], [6.471, 1.682, 9.153], [0.031, 3.352, 1.241], [3.871, 2.424, 10.274], [2.277, 6.229, 7.702], [10.359, 8.779, 8.866], [1.847, 10.644, 10.093], [4.617, 4.842, 8.611], [0.317, 7.346, 4.02], [7.194, 0.013, 4.222], [7.307, 2.955, 4.768], [5.767, 0.943, 6.317], [2.119, 3.589, 7.247], [10.35, 4.075, 4.965], [8.602, 1.531, 6.701], [9.871, 0.607, 9.406], [5.951, 5.942, 3.265], [8.137, 9.373, 10.633], [0.918, 2.553, 9.552], [8.429, 6.245, 4.246], [8.1, 7.228, 8.571], [2.317, 8.022, 9.645], [1.872, 9.011, 6.299], [4.61, 5.915, 0.67], [5.37, 7.523, 9.113], [9.42, 1.376, 3.557], [4.964, 3.507, 6.591], [2.484, 4.692, 4.949], [7.464, 5.052, 10.117], [2.102, 5.092, 10.316], [3.092, 1.892, 5.122], [9.277, 9.444, 2.828]], "Sn": [[4.792, 7.193, 2.153], [6.635, 6.357, 5.146], [3.122, 2.121, 3.09], [3.573, 4.938, 6.716], [5.863, 9.924, 5.426], [9.15, 7.591, 10.22], [7.621, 9.403, 1.753], [1.292, 2.961, 5.47]], "Zn": [[8.037, 0.627, 10.221], [3.601, 8.084, 5.854], [9.045, 4.477, 9.226], [8.6, 3.671, 6.077], [4.441, 3.948, 0.659], [1.103, 7.893, 7.89], [10.1, 3.247, 3.073], [10.152, 7.705, 2.378], [7.843, 5.688, 2.497], [5.318, 1.128, 0.063], [4.735, 2.632, 8.395], [10.341, 1.692, 7.848], [10.037, 6.027, 5.259], [1.134, 6.933, 0.076]]}}, "structure_relaxed_by_dft": {"cubic_cell_side_angstrom": 10.799, "positions_angstrom": {"Ga": [[0.331, 8.831, 5.186], [5.518, 2.472, 5.238], [10.512, 0.104, 2.774], [0.038, 10.027, 10.243], [7.077, 0.999, 7.591], [5.588, 9.252, 8.608], [7.512, 3.653, 0.451], [3.181, 9.444, 10.493], [2.429, 1.53, 9.488], [10.417, 2.034, 10.795], [1.501, 4.326, 1.059], [8.758, 0.547, 5.08]], "In": [[1.968, 6.06, 3.595], [2.936, 9.629, 2.945], [7.097, 2.024, 2.846], [3.652, 6.412, 9.592], [0.923, 4.635, 8.566], [6.468, 5.876, 8.428], [2.759, 0.186, 6.35], [8.774, 8.618, 7.19]], "O": [[0.746, 1.24, 6.397], [5.98, 2.857, 0.997], [3.29, 0.562, 1.85], [5.081, 2.24, 3.474], [8.246, 3.821, 2.178], [9.924, 3.778, 7.696], [3.446, 7.505, 3.699], [5.945, 8.739, 2.554], [8.44, 7.189, 1.375], [10.428, 7.42, 6.505], [3.995, 9.999, 4.676], [4.833, 10.148, 10.072], [6.978, 8.239, 5.716], [1.011, 5.976, 1.811], [3.351, 8.458, 1.268], [4.616, 9.347, 7.012], [7.131, 0.534, 1.287], [10.623, 0.457, 0.995], [7.365, 5.212, 6.649], [4.746, 6.437, 6.025], [8.738, 2.676, 10.315], [10.348, 5.938, 9.817], [1.128, 2.327, 3.495], [3.429, 1.122, 8.027], [7.208, 9.963, 7.92], [3.007, 3.851, 2.044], [1.029, 10.011, 3.744], [9.652, 9.865, 5.724], [10.747, 8.421, 0.568], [6.46, 1.682, 9.145], [0.015, 3.354, 1.242], [3.852, 2.426, 10.284], [2.283, 6.227, 7.664], [10.328, 8.771, 8.852], [1.836, 10.637, 10.073], [4.607, 4.831, 8.613], [0.347, 7.321, 4.02], [7.179, 10.797, 4.195], [7.272, 2.967, 4.759], [5.754, 0.927, 6.29], [2.109, 3.576, 7.235], [10.365, 4.062, 4.94], [8.594, 1.541, 6.684], [9.839, 0.61, 9.383], [5.951, 5.924, 3.262], [8.096, 9.36, 10.631], [0.905, 2.571, 9.528], [8.437, 6.219, 4.251], [8.069, 7.232, 8.558], [2.31, 8.017, 9.62], [1.881, 8.991, 6.302], [4.582, 5.907, 0.678], [5.358, 7.518, 9.118], [9.384, 1.398, 3.547], [4.97, 3.498, 6.594], [2.506, 4.657, 4.929], [7.447, 5.083, 10.11], [2.095, 5.089, 10.279], [3.114, 1.889, 5.113], [9.288, 9.448, 2.839]], "Sn": [[4.793, 7.177, 2.162], [6.642, 6.324, 5.143], [3.114, 2.1, 3.069], [3.57, 4.912, 6.71], [5.851, 9.893, 5.401], [9.117, 7.581, 10.213], [7.62, 9.409, 1.785], [1.301, 2.932, 5.452]], "Zn": [[8.006, 0.609, 10.197], [3.589, 8.033, 5.883], [9.024, 4.469, 9.207], [8.584, 3.661, 6.06], [4.424, 3.951, 0.665], [1.103, 7.894, 7.891], [10.079, 3.266, 3.067], [10.167, 7.703, 2.384], [7.851, 5.689, 2.49], [5.292, 1.122, 0.12], [4.74, 2.63, 8.407], [10.329, 1.692, 7.825], [10.05, 6.008, 5.26], [1.129, 6.934, 0.069]]}}, "run_times": ["r²SCAN response to a field in our DFT code, 4 runs (98 to 102 atoms): 27 to 32 s each on one H100."]}